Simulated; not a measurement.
{"formula": "HfNb2Si2", "space_group": "P4/mbm", "property": "vacancy", "of": {"defect": "Hf vacancy", "charge": 0}, "method": {"name": "r²SCAN supercell, relaxed in a fixed cell", "program": "dft", "known_error": "In 25 pure metals the vacancy's energy was 0.3 eV from the measured one on average and up to 1.1 eV off; no alloy or metallic compound was checked, and of magnetic compounds only two oxides, whose O vacancies were 0.3 and 0.9 eV too high."}, "notes": ["It is in a supercell of 60 atoms that repeats every 9.7 Å.", "In the compound the chemical potential of Hf is at most its element's, and wherever it is lower, the vacancy costs less by as much.", "The values leave out spin–orbit coupling."], "structure": {"cell": {"a": 6.849, "c": 3.497}, "sites": [["Hf", "2a", 0, 0, 0], ["Nb", "4h", 0.1712, 0.6712, 0.5], ["Si", "4g", 0.3753, 0.8753, 0]], "relaxed_in": "r²SCAN", "starting_structure": "a calculated one from the Open Quantum Materials Database"}, "values": {"formation_energy_with_its_atom_put_in_its_element_eV": 3.42, "the_same_with_no_atom_moved_eV": 3.8, "element_as": "hcp Hf (space group P6_3/mmc)", "change_of_net_moment_muB": 0.0}, "ground_state": {"method": "r²SCAN", "program": "dft", "energy_above_hull_meV_per_atom": 10, "magnetic_order": "none"}, "notes_on_the_results": {"notes": ["Relaxing moves the nearest atoms: 4 Si by 0.14 Å inwards; 8 Nb by 0.04 Å outwards.", "A learned potential (PET-OMat) gave DFT its first guess, and found no other low minimum by pushing the atoms around this vacancy."]}, "run_times": {"this_property": ["The learned potential PET-OMat, relaxations of a supercell with a vacancy (59 atoms, 1 defect position): 49 s on 16 vCPUs (AMD EPYC).", "r²SCAN relaxation in a fixed cell, 2 runs (3×3×3 k-mesh): 14 s (60 atoms, 4 steps) and 31 s (59 atoms, 5 steps) on 16 vCPUs (AMD EPYC).", "r²SCAN single point, 4 runs (59 atoms): from 14 s (3×3×3 k-mesh) to 53 s (150 k-points) on 16 vCPUs (AMD EPYC), summing to 2.2 min.", "r²SCAN single point, 2 runs (10 atoms): 8 s (162 k-points) and 21 s (900 k-points) on 4 vCPUs (AMD EPYC).", "Together these used 62 vCPU-minutes.", "Its runs, timed or not, include those on the perfect crystal, but not any shared ones behind its element's energy."]}}